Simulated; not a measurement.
{"formula": "Ba5In2Bi", "space_group": "I4/mcm", "property": "Bader charges", "method": {"name": "r²SCAN, with Bader's analysis of an all-electron density by linearised augmented plane waves (LAPW), on the structure that was relaxed by PAW", "program": "The DFT code, after a first analysis in the DFT code", "known_error": "LAPW is used since a first analysis by PAW showed a very flat density between the atoms. There a small change of the density can create, remove or multiply the electrons outside the atoms, and the DFT code warns that even a small error or strain can change an atom's charge by over 1 e. We give no figure for LAPW's own error, and these values are for one functional, one volume and one k-mesh, and for its default basis. A larger basis can still change or remove a faint maximum."}, "notes": ["A Bader charge is not an oxidation state: in a salt it's usually smaller, and in an alloy it also counts how the atoms share the space.", "Our own script averages the atoms' charges, and gives any maximum of the density on a bond between two like atoms of a non-metal or metalloid to those atoms.", "Electrons between the atoms, as in an electride, count as an atom's unless the density has a maximum there.", "The values leave out spin–orbit coupling."], "caution": "The crystal's structure or ground state is in some doubt; see the notes after the results.", "structure": {"cell": {"a": 9.303, "c": 16.476}, "sites": [["Ba", "4c", 0, 0, 0], ["Ba", "16l", 0.1768, 0.6768, 0.1451], ["In", "8h", 0.3889, 0.8889, 0], ["Bi", "4a", 0, 0, 0.25]], "relaxed_in": "r²SCAN", "starting_structure": "a calculated one from the Alexandria database"}, "values": {"mean_charges_e": {"Ba": 1.05, "In": -1.59, "Bi": -1.99}, "mean_basin_volumes_Å3": {"Ba": 36.6, "In": 52.2, "Bi": 66.3}, "electrons_outside_the_atoms_per_formula_unit": 0.09}, "ground_state": {"method": "r²SCAN", "program": "dft", "energy_above_hull_meV_per_atom": 7, "magnetic_order": "ferromagnetic", "kind_of_order_is_decided_in_this_method": false}, "notes_on_the_results": {"notes": ["The density has maxima away from the nuclei, whose 0.09 electrons per formula unit belong to no atom.", "Those maxima are faint: on the way to a nearby nucleus the density falls by at most 0.9%. The charges of a formula unit's atoms add up to the electrons outside the atoms, and so depend on them too.", "No other run in this record confirms LAPW's figures.", "The LAPW run was spin-polarised, and its cell of 16 atoms ended with an absolute magnetisation of 4.55 μB, for the first analysis's 4.54. Its warning lost_moment compares with the moments that it began with.", "The remaining notes are on the crystal's structure and ground state.", "The magnetic order is undecided, since the lowest states are too close to rank with confidence. DFT often gives a metal weak moments that the real one lacks, so this one's may not be real."]}, "run_times": {"this_property": ["r²SCAN single point with Bader charges (16 atoms, 147 k-points, spin-polarised): 63 s on 16 vCPUs (AMD EPYC).", "r²SCAN all-electron LAPW single point with Bader charges (16 atoms, 147 k-points, spin-polarised): 8.4 min on 16 vCPUs (Intel Xeon).", "Together these used 2.5 vCPU-hours."]}}